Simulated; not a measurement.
{"formula": "CsCrSe3", "space_group": "P-1", "property": "orbital make-up of the electronic states", "method": {"name": "r²SCAN+rVV10, with Löwdin's projections of the states", "program": "our DFT code", "known_error": "In our tests on 61 crystals, our DFT code and VASP agreed within 0.05 eV on a centre and 1 point on a share nine times in ten, but another choice of orbitals often changes a share by 10 to 60% of itself, and typically moves a centre by 0.1 eV, or by 0.3 for an early metal's d and 0.7 for a metal's p."}, "notes": ["Our DFT code projects the states on free atoms' orbitals, made orthogonal by Löwdin's method, and our own script averages over energy, so counts and shares are approximate.", "A shell's centre is the mean energy of the middle 80% of its filled states, over all its element's atoms, and its marks are the means around their 10% and 90% points. Its count includes its share of the bonds, so a formally empty shell has one too.", "Energies are from the valence-band top, and states are counted down to −17 eV. A shell may have gaps between its marks, so its centre is a mean and needn't be a level. Weight in a distant band can pull a mark far out, and the centre too.", "The shares of the highest filled and the lowest empty state are means over any states that are degenerate with them. Those within 0.3 eV can differ, since a flatter band nearby can outweigh that state.", "The rest of the states lies in shells that aren't named, such as most elements' outer s, or in no orbital, as between the atoms. Most metals' empty p shells aren't projected on, so their neighbours' counts and shares take in part of that weight.", "The empty d shell of Cs isn't projected on, so the other atoms' shares take in part of that weight.", "These states are calculated without spin–orbit coupling, which would split Cs 5p and Se 4p.", "The remaining notes are on the crystal's structure and ground state.", "Without a U, the gap in r²SCAN+rVV10 of a compound with moments on an open d shell can be several times too narrow.", "r²SCAN+rVV10 can choose the wrong magnetic order, or give one to a crystal that really has none."], "structure": {"cell": {"a": 6.641, "b": 7.668, "c": 7.06, "alpha": 93.5, "beta": 109.57, "gamma": 113.93}, "sites": [["Cs", "2i", 0.2293, 0.3807, 0.1747], ["Cr", "2i", 0.2255, 0.9273, 0.5138], ["Se", "2i", 0.1924, 0.6302, 0.6143], ["Se", "2i", 0.2064, 0.1859, 0.692], ["Se", "2i", 0.3472, 0.9576, 0.2381]], "relaxed_in": "r²SCAN+rVV10", "starting_structure": "a calculated one from the Open Quantum Materials Database"}, "values": {"filled_shells": {"Cs 5p": {"electrons_per_atom": 6.0, "centre_eV": -8.25, "lower_mark_eV": -8.5, "upper_mark_eV": -8.0}, "Cr 3d": {"electrons_per_atom": 4.8, "centre_eV": -2.28, "lower_mark_eV": -4.8, "upper_mark_eV": -0.9}, "Se 4p": {"electrons_per_atom": 4.5, "centre_eV": -2.39, "lower_mark_eV": -4.4, "upper_mark_eV": -0.7}}, "shares_within_0.3_eV_of_the_valence_band_top_percent": {"Se 4p": 71, "Cr 3d": 25, "the rest": 4}, "shares_within_0.3_eV_of_the_conduction_band_bottom_percent": {"Se 4p": 51, "Cr 3d": 44, "the rest": 5}, "shares_of_the_highest_filled_state_percent": {"Se 4p": 76, "Cr 3d": 20, "the rest": 4}, "shares_of_the_lowest_empty_state_percent": {"Se 4p": 50, "Cr 3d": 46, "the rest": 4}}, "ground_state": {"method": "r²SCAN+rVV10", "program": "our DFT code", "energy_above_hull_meV_per_atom": 92, "magnetic_order": "antiferromagnetic"}, "notes_on_the_results": {"notes": ["The highest energy at which Cs 5p holds most of the states is −8.08 eV, and the next band begins 3.10 eV above that."]}, "run_times": {"this_property": ["Our DFT code, r²SCAN+rVV10 single point with density of states (20 atoms, 75 k-points, 324-point k-mesh for the density of states, spin-polarised): 7.0 min on 16 vCPUs (Intel Xeon)."]}}